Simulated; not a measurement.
{"step": "Al(N(CH3)2)Br* → Al(N(CH3)2)* + Br*", "face": "Al₃Ta(110)", "about": "Part of a network of reactions for the thermal atomic layer deposition of Al3Ta on itself. The slab was cut from the crystal at rev-vdW-DF2's lattice (a = 3.846, c = 8.550 Å), and is 8.1 Å thick, with its lowest 57% of atoms held and Al outermost. In rev-vdW-DF2 it had the lowest surface energy of 23 endings of 9 low-index faces that aren't polar, each in its smallest cell, at chemical potentials midway between those of the film's equilibria with its two neighbouring solids. In rev-vdW-DF2's tests of this slab with Cl, CO and an adatom, a finer k-mesh than the energies' moved an energy of adsorption by up to 0.01 eV (0.7%), a wider cell (where the site was the same) by 0.01 eV (0.6%), and more held layers by 0.04 eV (2.3%), where the percentages are of those energies' mean size.", "method": "Plane-wave PAW DFT in our DFT code. rev-vdW-DF2 made the structures and vibrations, from starts that learned potentials proposed, and r²SCAN+rVV10, optB88-vdW and RPBE are single points on those structures. optB88-vdW is close kin to rev-vdW-DF2, so their agreement shows little, and RPBE has no dispersion, so it binds large fragments too weakly. A star marks what is adsorbed. Each fragment is alone in its cell on a clean face, where a film that grows is crowded and rough. Energies are electronic, with no zero-point energy unless they say so. The slab is Al66Ta18, with its lowest 48 atoms held, in a cell of 1.40 nm² by 25 Å, with a dipole correction. Its k-mesh is 2×2 shifted for structures and 3×3 for energies, which are extrapolated from a Gaussian smearing of 0.2 eV. Each energy had a search for lower electronic states. rev-vdW-DF2's also tested for a magnet, and the other methods have spin only where it found one. Wavenumbers are with the slab held still, so by the reduced mass the stretch of a bond to one of its atoms is too low, by up to about half where that atom is much the lighter. Reactants and products are each at their lowest found, and apart, from runs that aren't among those timed here. Atoms count as bonded within 1.22 times the sum of their covalent radii plus 0.1 Å, and hollows of different stacking aren't told apart.", "search": "The learned potential PET-MAD began 18 scans and 40 guesses with the bonds half made, and refined the lowest, which it also tried at 24 other places. Another learned potential climbed from 32 copies of the lowest tops. DFT tried 1 of the lowest paths, and a lower one may exist. Moves between sites and conformers are taken to be faster than the step. One calculator jumped between all these structures, which is the likely cause of any warning on its trajectory's energy.", "known_errors": ["Against 15 barriers of small molecules on Ru, Rh, Ir and NiAl, derived from measurements (three are those of functionals that match molecular beams, one of them RPBE), the mean absolute error was 0.41 eV (46% of the mean size) in rev-vdW-DF2, 0.50 (55%) in r²SCAN+rVV10, 0.35 (39%) in optB88-vdW and 0.16 (18%) in RPBE. On average rev-vdW-DF2 put the 7 from the gas 0.56 eV (77%) too low, the 5 splittings on the surface 0.29 eV (31%) too low and the 3 recombinations 0.28 eV (22%) too high. In rev-vdW-DF2, 29 differences between them of over 0.2 eV (0.87 on average) were 58% off, and 86% had the right sign. So rev-vdW-DF2 missed our pass mark (0.2 eV and 25%, with differences under 50% off and 85% right in sign). RPBE met it. Trends between faces are barely tested. No measured case had a halogen, a precursor or a large ligand, or was on Mo or a silicide.", "In all 26 whole reactions that were checked against tabulated enthalpies (of metal halides, carbonyls and RuO₄), all four methods put the way from the gaseous precursor to the film too far uphill, by a mean 1.6 to 1.9 eV a molecule (47% to 57% of the mean size). Their spread doesn't show this error, and how it's shared among the steps is unknown.", "A random 162 steps were searched again on PET-MAD alone, about three times as hard and from another seed. In rev-vdW-DF2 its top was over 0.1 eV lower (about 14% of a typical barrier) in 24, and that much higher in 11. Only 10 of the lower ones were converged saddles that lead to the products, and those were at most 0.5 eV lower.", "As a test of the program alone, VASP made r²SCAN+rVV10 single points on the same structures for 1099 steps of smaller fragments without spin. Its barriers differed from our DFT code's by a mean 0.004 eV (0.6% of their mean size), and by at most 0.03."], "outcome": "The top is a saddle that was converged on DFT's forces, with a negative curvature along its mode. DFT relaxations from its two sides gave the structures before and after it. Those could stop at 0.05 eV/Å, so either may be a shelf and no true minimum.", "top_above_the_reactants_eV": {"rev-vdW-DF2": 0.62, "r²SCAN+rVV10": 0.76, "optB88-vdW": 0.64, "RPBE": 0.64, "range": "0.14 eV, 21% of their mean size (0.14 eV without RPBE)"}, "reaction_energy_eV": {"rev-vdW-DF2": 0.7, "r²SCAN+rVV10": 0.85, "optB88-vdW": 0.71, "RPBE": 0.67, "range": "0.18 eV, 25% of their mean size (0.15 eV without RPBE)", "signs": "agree"}, "rates": {"about": "By transition-state theory, at kT/h over the highest in free energy of the top and the two sides, with no tunnelling, diffusion or count of equivalent paths. Where two fragments meet, a constant is per site, and is to be multiplied by both coverages. The adsorbate's atoms vibrate harmonically on a rigid slab, with imaginary modes and those under 50 cm⁻¹ raised to that, which understates the entropy of what is loosely bound.", "°C": [200, 300, 400], "forward": {"rev-vdW-DF2_zero_point_change_to_the_top_eV": -0.02, "rev-vdW-DF2_prefactor_over_the_top_at_300_°C_per_s": "2.0e+12", "log10_rate_constant_per_s": {"rev-vdW-DF2": [5.7, 7.0, 7.8], "r²SCAN+rVV10": [4.1, 5.8, 6.8], "optB88-vdW": [5.6, 6.9, 7.7], "RPBE": [5.7, 6.8, 7.7], "range": [1.6, 1.2, 1.0], "range_without_RPBE": [1.6, 1.2, 1.0]}}, "backward": {"rev-vdW-DF2_zero_point_change_to_the_top_eV": 0.0, "rev-vdW-DF2_prefactor_over_the_top_at_300_°C_per_s": "1.9e+12", "log10_rate_constant_per_s": {"rev-vdW-DF2": [13.0, 13.0, 12.9], "r²SCAN+rVV10": [13.0, 13.1, 13.0], "optB88-vdW": [13.0, 12.9, 12.8], "RPBE": [12.7, 12.6, 12.6], "range": [0.3, 0.5, 0.4], "range_without_RPBE": [0.0, 0.2, 0.2]}}}, "in_rev-vdW-DF2": {"apart": {"Al(N(CH3)2)Br*": "Al to 4 Al and 1 Ta; N to 1 Al", "Al(N(CH3)2)*": "Al to 4 Al and 1 Ta; N to 1 Al", "Br*": "Br to 2 Al"}, "along_the_path": {"before": {"eV_against_the_top_on_the_structures_mesh": -0.67, "parting_Al1–Br2_Å": 2.33, "bonded": "Al to 4 Al and 1 Ta; N to 1 Al"}, "top": {"eV_against_the_top_on_the_structures_mesh": 0.0, "parting_Al1–Br2_Å": 3.55, "bonded": "Al to 4 Al and 1 Ta; Br to 2 Al; N to 1 Al"}, "after": {"eV_against_the_top_on_the_structures_mesh": -0.01, "parting_Al1–Br2_Å": 3.81, "bonded": "Al to 4 Al and 1 Ta; Br to 2 Al; N to 1 Al"}}, "at_the_top": {"bonds_to_the_slab_Å": {"Al1–Al(s)": [2.51, 2.72, 2.94, 3.07], "Al1–Ta(s)": [2.62], "Br2–Al(s)": [2.53, 2.84], "N7–Al(s)": [2.1]}, "own_bonds_Å": {"Al1–N7": 1.95, "C3–N7": 1.48, "N7–C8": 1.48}, "bader_charge_e": -0.98, "bader_charges_e": {"Al1": 0.7, "Br2": -0.8, "C3": 0.28, "N7": -1.5, "C8": 0.3}, "work_function_eV": {"clean": 4.01, "with_it": 3.84}, "d_band_centre_of_the_bonded_atoms_when_clean_eV": 0.47, "largest_move_of_a_slab_atom_Å": 0.4, "wavenumbers_cm-1": "31i 45 81 107 112 131 180 200 229 244 252 271 339 409 519 883 1017 1073 1092 1133 1203 1384 1410 1413 1434 1438 1453 2893 2898 2954 2957 2965 2984", "structure_Å": "Al1 0.00 0.00 1.20; Br2 3.03 1.48 2.33; C3 -1.91 -1.46 2.83; H4 -2.61 -0.84 2.25; H5 -2.37 -2.45 3.01; H6 -1.75 -0.97 3.81; N7 -0.63 -1.61 2.11; C8 0.32 -2.35 2.96; H9 0.46 -1.84 3.93; H10 1.31 -2.42 2.47; H11 -0.04 -3.37 3.15; Ta(s) 0.66 -0.27 -1.32; Al(s) -2.07 -0.19 -1.06; Al(s) -0.85 2.18 0.28; Al(s) -0.77 -2.39 0.16; Al(s) 1.92 1.91 0.09; Al(s) 4.68 1.93 0.06"}}, "notes": ["In rev-vdW-DF2, r²SCAN+rVV10, optB88-vdW, RPBE the top lies below the reactants or the products, so the barrier is only the rise to the higher of those."], "run_times": ["a search for a fragment's poses with the learned potential PET-MAD (95 atoms): 640 s on 16 vCPUs (AMD EPYC).", "a search for a step's saddles with the learned potential PET-MAD (95 atoms): 932 s on 16 vCPUs (Intel Xeon).", "rev-vdW-DF2 search for a saddle and its ends in our DFT code, with the learned potential PET-MAD choosing the steps (95 atoms): 476 s on 16 vCPUs (AMD EPYC).", "rev-vdW-DF2 relaxation of a slab in our DFT code (84 atoms): 35 s on 16 vCPUs (AMD EPYC).", "rev-vdW-DF2 single point on a slab in our DFT code, with a search for lower electronic states, 3 runs (84 to 95 atoms): 18 to 533 s each on 16 vCPUs (AMD EPYC, Intel Xeon).", "r²SCAN+rVV10 single point on a slab in our DFT code, with a search for lower electronic states, 2 runs (84 to 95 atoms): 126 to 451 s each on 16 vCPUs (AMD EPYC, Intel Xeon).", "optB88-vdW single point on a slab in our DFT code, with a search for lower electronic states, 2 runs (84 to 95 atoms): 29 to 93 s each on 16 vCPUs (AMD EPYC).", "RPBE single point on a slab in our DFT code, with a search for lower electronic states, 2 runs (84 to 95 atoms): 28 to 61 s each on 16 vCPUs (AMD EPYC, Intel Xeon).", "searches for saddles and their ends with a learned potential, and not DFT (95 atoms): 34 s on one shared H100.", "rev-vdW-DF2 force constants of an adsorbate by finite differences in our DFT code, 2 runs (95 atoms): 508 to 1,481 s each on 16 vCPUs (AMD EPYC, Intel Xeon)."]}